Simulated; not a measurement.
{"formula": "CsPbCl3", "space_group": "Pm-3m", "property": "an insulator's gap by GW with its levels iterated, and r²SCAN's screening held", "method": {"name": "evGW₀, starting from the crystal as relaxed in r²SCAN+rVV10", "program": "VASP 6.6.1; our DFT code", "as_run": ["evGW₀, by VASP on top of our DFT code's G₀W₀, on the structure that r²SCAN+rVV10 relaxed in our DFT code, without spin–orbit coupling or phonons. The levels in G are iterated, while the orbitals and the screening stay r²SCAN's."], "by_quantity": ["band gap, least direct gap: evGW₀"], "in_general": "The quasiparticle levels are put back into the Green's function until they reproduce themselves, while the orbitals and the screening stay r²SCAN's. That suits s and p semiconductors, and fails where r²SCAN's bands are poor. Spin–orbit coupling and phonons are left out. On nine simple solids it missed measured gaps, with phonons' effect removed, by 0.1 eV on average and 0.4 at worst. Our DFT code calculates the first step and VASP the further cycles. Our own scripts extrapolate the first step in plane waves and k-points, add the cycles' change, and interpolate onto denser bands."}, "notes": ["evGW₀, by VASP on top of our DFT code's G₀W₀, on the structure that r²SCAN+rVV10 relaxed in our DFT code, without spin–orbit coupling or phonons. The levels in G are iterated, while the orbitals and the screening stay r²SCAN's.", "Spin–orbit coupling on Pb can narrow the gap by tenths of an eV or more where its p or d states form a band edge, above all a degenerate one."], "values": {"band_gap_by_evGW₀_in_eV": 3.98, "least_direct_gap_by_evGW₀_in_eV": 3.98}, "structure": {"cell": {"a": 5.627}, "sites": [["Cs", "1a", 0, 0, 0], ["Pb", "1b", 0.5, 0.5, 0.5], ["Cl", "3c", 0, 0.5, 0.5]], "relaxed_in": "r²SCAN+rVV10", "starting_structure": "a calculated one from the Materials Project"}, "notes_on_the_results": {"notes": ["Band gap by evGW₀: 3.98 eV, direct, at R.", "Between the two edge states r²SCAN gives a gap of 2.35 eV, one step of GW from it gives 3.79 and evGW₀ gives 3.98.", "One step keeps only the share Z of the correction, 0.80 at the top and 0.82 at the bottom, and iterating the levels restores part of the rest.", "Convergence: the first step is our DFT code's, extrapolated in its k-mesh and basis, with a remainder that is fitted to higher cutoffs in small cells. What the cycles add to it is VASP's, on 16 k-points with the screening cut off at 100 eV. The numerical error is about ±0.10 eV, its largest part from the first step's extrapolations."], "on_the_method": {"caveats": ["The numerical error is about ±0.10 eV, its largest part from the first step's extrapolations."], "uncertainty_of_the_calculation": {"band gap": "0.1 eV"}}}, "run_times": {"this_calculation": ["Our DFT code, G₀W₀@r²SCAN quasiparticle energies with their ground state, 7 runs (5 atoms): from 17 s (2 k-points, 427 bands, 100 eV screening cutoff) to 5.8 min (2 k-points, 1,722 bands, 260 eV screening cutoff) on 4 vCPUs, summing to 11 min.", "Our DFT code, G₀W₀@r²SCAN quasiparticle energies with their ground state (5 atoms, 128 k-points, 427 bands, 100 eV screening cutoff): 89 s on 16 vCPUs (AMD EPYC).", "Our DFT code, r²SCAN+rVV10 single point with band energies (5 atoms, 54 k-points, bands at 16 k-points): 4 s on 4 vCPUs (AMD EPYC)."]}}